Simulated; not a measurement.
{"formula": "HfP2S6", "space_group": "Fdd2", "property": "point defect", "of": {"defect": "S vacancy", "site": ["S", "16b", 0.0137, 0.2226, 0.9858]}, "method": {"name": "r²SCAN+rVV10 supercell at one k-point, searched from several starting structures in PBEsol, corrected for its size, and set against HSE06's band edges", "program": "VASP 6.6.1, with our DFT code for the band edges and the permittivity, and pydefect 0.10.1 for the correction", "known_error": "Seven anion vacancies' levels were 0.6 eV from measured ones on average; formation energies were 0.5 eV off for Schottky and Frenkel pairs, nearly all in halides, and a like calculation of neutral oxygen vacancies was 0.8 eV off."}, "notes": ["The remaining notes are on the crystal's structure and ground state.", "The gap in r²SCAN+rVV10 is typically 20 to 30% too narrow, by our tests."], "caution": "Some of these results are doubtful; see the notes after them.", "values": {"host_band_gap_eV": 3.25, "stable_charges": [1, 0], "further_charges_may_be_stable": true, "transition_levels": [{"charges": "+1/0", "above_valence_band_eV": 0.17, "below_conduction_band_eV": 3.07}], "formation_energy_with_fermi_level_at_valence_band_top_eV": {"+1": 0.73, "0": 0.9}, "formation_energy_with_fermi_level_in_mid_gap_eV": 0.9, "growth_for_these_energies": {"favours_the_defect": "most", "chemical_potentials_from_elements_at_0_K_eV": {"S": -0.4}, "in_equilibrium_with": ["elemental P", "solid HfS₂ from the Materials Project"]}, "opposite_growth": {"chemical_potentials_from_elements_at_0_K_eV": {"S": -0.18}, "in_equilibrium_with": ["solid HfP₂S₇ (structure by analogy)"], "adds_to_formation_energy_eV": 0.22}, "unpaired_electrons": {"+1": 1, "0": 0}}, "structure": {"cell": {"a": 7.678, "b": 11.352, "c": 21.563}, "sites": [["Hf", "8a", 0, 0, 0], ["P", "16b", 0.1121, 0.0615, 0.1615], ["S", "16b", 0.0137, 0.2226, 0.9858], ["S", "16b", 0.0091, 0.2254, 0.1694], ["S", "16b", 0.012, 0.2726, 0.331]], "relaxed_in": "r²SCAN+rVV10", "starting_structure": "a calculated one from the Materials Project"}, "ground_state": {"method": "r²SCAN+rVV10", "program": "our DFT code", "energy_above_hull_meV_per_atom": 0, "magnetic_order": "none"}, "notes_on_the_results": {"notes": ["From another starting structure this defect rearranged the whole cell, so a lower form exists, its energies are upper limits, and its levels may be wrong.", "Charges from +2 to −2 were calculated, in a supercell of 54 atoms whose images lie 11.4 Å apart. There, at one mean-value k-point, away from Γ, VASP relaxed ten defect structures with PBEsol, and then, with r²SCAN+rVV10, the best at each charge that the defect held. A relaxation stops, often at its first step in the second functional, once it is predicted to gain under 4 meV more in the first or 8 meV in the second, and that gain is counted. One that runs out of steps may have up to 50 meV left. The size correction (after Kumagai and Oba) uses a static permittivity of 5.4 to 10.0 by axis. Of three sites it is on the one that is lowest at a charge of 0, by 0.17 and 0.35 eV in PBEsol. Its other charges were started only there, and on another site its levels may differ.", "Aligned by the mean electrostatic potential, HSE06's valence-band top lies 0.36 eV below r²SCAN+rVV10's, and its conduction-band bottom 0.28 eV above r²SCAN+rVV10's, whose gap is 2.60 eV with the supercell's settings. These values leave out spin–orbit coupling, which hardly changes the ground state's gap. Unless it is said below, a deep level stays put while those edges move, so its depth changes by that edge's shift.", "At a charge of 0, its nearest P (at first 2.02 Å away) moves about 0.1 Å inwards. At a charge of +1, with one unpaired electron and 53% of the atoms' spin on one P and one S, its nearest P (at first 2.02 Å away) moves about 0.15 Å outwards. At a charge of −2, its nearest P (at first 2.02 Å away) moves about 0.05 Å inwards.", "The following capture's numbers are only for information, and aren't settled, since the energy of one of its two charges isn't. At a charge of −2 the defect can capture a hole from the valence-band top, which frees 2.82 eV. The atoms then move, by 9.4 amu^½ Å in mass-weighted distance, and give 0.85 eV to phonons, so the emission peaks at 1.98 eV. By the forces that set off that motion, the phonons' mean energy is 26 meV, and so the Huang–Rhys factor is 32. That makes the band 0.35 eV wide at half its height in the cold, and 0.51 eV at 300 K. The two states' parabolas cross 1.2 eV up, which is the classical barrier to capture without light. Any error in HSE06's gap passes into these energies. This capture is at the level (−1/−2), 2.82 eV above the valence-band top and 0.42 eV below the conduction-band bottom. That isn't among the levels above, since the state at a charge of −1 misses being stable by 0.04 eV where it comes nearest. In that state, with one unpaired electron and 48% of the atoms' spin on one Hf, its nearest P (at first 2.02 Å away) moves about 0.2 Å inwards.", "At a charge of −2, but for the move of the conduction-band bottom to HSE06's, electrons are bound hardly more deeply than in the perfect crystal, if at all, and may lie on the host. So that charge isn't counted. Whether a charge more negative than 0 is stable isn't known, since that turns on an energy that this method can't give.", "These numbers aren't settled, and are only for information. With the Fermi level at the valence-band top, the formation energy came out at 3.81 eV at a charge of −1 and 6.64 eV at −2. Counted from the valence-band top, the runs put the level (0/−2) at 2.87 eV.", "The level (+1/0) lies inside r²SCAN's own valence band, and would leave the gap if it moved with that edge to HSE06's. HSE06 often makes so wide a gap too narrow, by a few tenths of an eV or, in the widest, by over 2 eV, so levels may lie further from one edge or both than is given, and one just inside the true gap may be missed. The edges' error also passes into the formation energies of charged states, and of those with a shallow or localised carrier.", "Another form of this crystal is 4 meV per atom lower, so this one may be unstable to a distortion that this supercell can't hold.", "The remark that a lower form exists rests on a run at a charge of −4, beyond the charges that were calculated here. So a further charge may be stable, but that doesn't show a lower form at any of these."]}, "run_times": {"this_property": ["Our DFT code, r²SCAN single point, 2 runs (18 atoms): 12 s (24 k-points) and 31 s (96 k-points) on 4 vCPUs (AMD EPYC).", "Our DFT code, r²SCAN single point with band energies, 2 runs (18 atoms, 24 k-points): 13 s (bands at 31 k-points) and 16 s (bands at 54 k-points) on 16 vCPUs (AMD EPYC).", "Our DFT code, r²SCAN single point with band energies, 2 runs (18 atoms): 20 s (24 k-points, bands at 10 k-points) and 27 s (63 k-points, bands at 4 k-points) on 4 vCPUs (AMD EPYC).", "Our DFT code, HSE06 single point with band energies (18 atoms, 24 k-points, bands at 4 k-points): 3.0 min on 16 vCPUs (AMD EPYC).", "Our DFT code, r²SCAN DFPT Γ-point phonons, permittivity and Born charges with their ground state (18 atoms, 32 k-points, further k-points of its own for the field's response): 75 s on 16 vCPUs (AMD EPYC).", "pydefect, finite-size charge corrections, 12 runs: 2 to 3 s each on 4 vCPUs, summing to 29 s.", "Its runs, timed or not, include those on the perfect crystal, and any on an element, but not those behind its hull of competing phases."]}}